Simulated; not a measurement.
{"formula": "Y4RhSnGe4", "space_group": "C2/m", "property": "relaxed structure and formation energy", "method": {"name": "r²SCAN", "program": "dft", "known_error": "On alloys and other crystals with few anions or none in our tests, it missed measured formation enthalpies by 0.05 eV per atom and volumes by 1.5% on average. Its competing phases and elements may have used any of our builds. Put on one zero, their energies agreed within 0.13 meV per atom in nine of ten, but about one magnetic run in fifty ended in another state."}, "notes": ["A learned potential took the relaxation's first steps, and DFT finished it. No distortion of lower symmetry was looked for, except any that an order of spins or orbitals brings, so the crystal may be unstable against one.", "The values with spin–orbit coupling rest on a further run, with no atom moved. All the others leave it out.", "The hull is built from a list of measured and predicted phases of these elements, in the same method. Most of those were relaxed by a learned potential and then loosely by DFT, which in a few left the potential's cell as it was.", "In our tests the cohesive energies of 22 transition metals missed by 0.4 eV per atom on average, and a compound carries its elements' errors in proportion.", "The states at the Fermi level are averaged over about 0.1 eV.", "A label such as Y1 counts that element's sites, in the structure's order.", "The formation energy is relative to hcp Y (ferromagnetic in r²SCAN, unlike the real metal; the moments lower that metal by about 40 meV per Y atom), fcc Rh, grey Sn and diamond Ge.", "Our list of phases has no other structure of this formula, so none was compared.", "r²SCAN puts grey tin, the reference for Sn, about 0.1 eV per atom too far below white tin, the metal (against the real difference in Mehl et al., arXiv:2010.07168). So a metal's formation energy can be about 0.1 eV too high for each Sn atom, as our fit to measured intermetallics also finds, with a wide scatter. That changes its energy above the hull only where elemental Sn is a competing phase."], "values": {"formation_energy_eV_per_atom": -0.923, "energy_above_hull_meV_per_atom": 0, "cohesive_energy_eV_per_atom": 4.99, "band_gap_eV": 0.0, "states_at_fermi_level_per_eV_per_atom": 0.38, "unenhanced_sommerfeld_coefficient_mJ_per_K2_per_mol_of_atoms": 0.9, "density_g_per_cm3": 6.65, "volume_Å3_per_atom": 21.68, "magnetic_order": "none", "formation_energy_with_spin_orbit_eV_per_atom": -0.923, "band_gap_with_spin_orbit_eV": 0.0, "states_at_fermi_level_with_spin_orbit_per_eV_per_atom": 0.38, "dimensions_of_bonding": 3, "is_polar": false, "nearest_neighbours_Å": {"Rh–Ge": 2.46, "Ge–Ge": 2.63, "Sn–Ge": 2.87, "Y–Ge": 2.92}, "neighbours": {"Y1": "6 Ge at 2.92 to 2.99 Å, 2 Rh at 3.37 Å and 6 Y (1 at 3.55, 3 at 3.68 and 2 at 3.79 Å)", "Y2": "6 Ge (2 at 2.95, 2 at 3.10 and 2 at 3.11 Å), 3 Rh (1 at 3.10 and 2 at 3.12 Å), 2 Sn at 3.36 Å and 4 Y at 3.67 to 3.86 Å [1 more Ge at 3.54 Å]", "Y3": "6 Ge (2 at 2.99, 2 at 3.07 and 2 at 3.12 Å), 1 Rh at 3.28 Å, 2 Sn at 3.38 Å and 5 Y at 3.67 to 3.79 Å", "Y4": "6 Ge (2 at 2.97, 2 at 3.09 and 2 at 3.22 Å), 4 Sn (2 at 3.43 and 2 at 3.49 Å) and 1 Y at 3.55 Å", "Rh": "4 Ge (2 at 2.46 and 2 at 2.54 Å), 6 Y at 3.10 to 3.37 Å and 2 Rh at 3.10 Å", "Sn1": "4 Ge (2 at 2.88 and 2 at 3.16 Å) and 8 Y (4 at 3.38 and 4 at 3.43 Å)", "Sn2": "4 Ge (2 at 2.87 and 2 at 2.98 Å) and 8 Y (4 at 3.36 and 4 at 3.49 Å)", "Ge1": "1 Ge at 2.64 Å, 2 Sn at 2.87 and 2.88 Å and 6 Y (2 at 2.97, 2 at 3.07 and 2 at 3.10 Å)", "Ge2": "1 Rh at 2.54 Å, 1 Ge at 2.63 Å (Rh–Ge–Ge 121°), 6 Y (4 at 2.95 and 2 at 3.09 Å) and 1 Sn at 2.98 Å", "Ge3": "1 Ge at 2.63 Å, 7 Y (1 at 2.94, 4 at 2.99 and 2 at 3.22 Å) and 1 Sn at 3.16 Å", "Ge4": "3 Rh (2 at 2.46 and 1 at 2.54 Å), 1 Ge at 2.64 Å and 5 Y (1 at 2.92, 2 at 3.11 and 2 at 3.12 Å) [1 more Y at 3.54 Å]"}, "lowest_mixture_of_other_formulas": [{"formula": "Y3RhGe3", "space_group": "C2/m", "share_of_atoms": 0.35, "formation_energy_eV_per_atom": -1.012, "structure_is_by_analogy": true}, {"formula": "YGe", "space_group": "Cmcm", "share_of_atoms": 0.3, "formation_energy_eV_per_atom": -0.977, "structure_is_from": "the Materials Project"}, {"formula": "YRhGe2", "space_group": "Immm", "share_of_atoms": 0.2, "formation_energy_eV_per_atom": -0.895, "structure_is_by_analogy": true}, {"formula": "YSn2", "space_group": "Cmcm", "share_of_atoms": 0.15, "formation_energy_eV_per_atom": -0.639, "structure_is_from": "the Materials Project"}], "energy_above_that_mixture_meV_per_atom": -1}, "structure": {"cell": {"a": 20.336, "b": 4.238, "c": 10.398, "beta": 104.62}, "sites": [["Y", "4i", 0.277, 0, 0.1555], ["Y", "4i", 0.3726, 0, 0.5071], ["Y", "4i", 0.3725, 0, 0.86], ["Y", "4i", 0.457, 0, 0.2246], ["Rh", "4i", 0.2402, 0, 0.6026], ["Sn", "2a", 0, 0, 0], ["Sn", "2c", 0, 0, 0.5], ["Ge", "4i", 0.0624, 0, 0.2818], ["Ge", "4i", 0.1356, 0, 0.6935], ["Ge", "4i", 0.1474, 0, 0.9508], ["Ge", "4i", 0.1963, 0, 0.351]], "relaxed_in": "r²SCAN", "before_relaxation": {"source": "a guess, made by putting other elements into another crystal's structure, and relaxing or resizing it with learned potentials", "space_group": "C2/m", "cell": {"a": 20.389, "b": 4.263, "c": 10.356, "beta": 104.74}, "sites": [["Y", "4i", 0.2775, 0, 0.1566], ["Y", "4i", 0.3719, 0, 0.5078], ["Y", "4i", 0.374, 0, 0.8613], ["Y", "4i", 0.4585, 0, 0.2292], ["Rh", "4i", 0.2417, 0, 0.6063], ["Sn", "2a", 0, 0, 0], ["Sn", "2c", 0, 0, 0.5], ["Ge", "4i", 0.0648, 0, 0.2832], ["Ge", "4i", 0.1357, 0, 0.6948], ["Ge", "4i", 0.146, 0, 0.9499], ["Ge", "4i", 0.1965, 0, 0.3521]]}}, "notes_on_the_results": {"notes": ["The relaxed crystal is itself among the listed phases, one built by analogy with a form of Tb₄RhInGe₄.", "No lower state came from starting with parallel spins."]}, "run_times": {"relaxation_and_ground_state": ["The learned potential PET-MAD, first guess at the structure, which DFT may not use (20 atoms): 14 s on 4 vCPUs (AMD EPYC).", "r²SCAN single point (20 atoms, 24 k-points, spin-polarised): 44 s on 4 vCPUs (AMD EPYC).", "r²SCAN single point, 4 runs (20 atoms): from 10 s (96 k-points, light settings) to 21 s (96 k-points, spin-polarised, light settings) on 16 vCPUs (AMD EPYC), summing to 69 s.", "r²SCAN relaxation (20 atoms, 108 k-points, 6 steps): 34 s on 16 vCPUs (AMD EPYC).", "r²SCAN single point with band energies (20 atoms, 120 k-points, bands at 168 k-points): 39 s on 16 vCPUs (AMD EPYC).", "r²SCAN single point with density of states (20 atoms, 60 k-points, 480-point k-mesh for the density of states): 26 s on 16 vCPUs (AMD EPYC).", "r²SCAN+SOC single point with density of states (20 atoms, 60 k-points, 480-point k-mesh for the density of states): 82 s on 16 vCPUs (AMD EPYC).", "Together these used 71 vCPU-minutes."]}}